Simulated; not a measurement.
{"what": "The least recoil energy that knocks N off a surface, as in sputtering and in the ion step of plasma atomic layer etching", "surface": "bare TiN(111), ending in Ti", "kick": "It's given to the N atom, along the outward normal.", "series": "Other records change the material, its ending, the modifier, its coverage, the kicked atoms or the angle.", "method": "Born–Oppenheimer molecular dynamics in plane-wave PAW DFT, with r²SCAN in VASP, a cutoff of 400 eV and no dipole correction. It has a shifted 2×2 mesh, Gaussian smearing of 0.2 eV, whose free energy it follows, and the PAW files N, O and Ti_pv.", "search": "The kicked atoms are given one common velocity, and the rest start still, at 0 K. Velocity Verlet moves them on VASP's forces, with no thermostat and a time step that keeps each move under about 0.1 Å. As bonds stretch, the electrons are solved again from spin-polarised starts, and a lower state is taken. A trial near the threshold then goes back to about where that state became the lower. The energy that it still gains is added to the outward motion of the kicked atoms and their ligands. A trial ends once the leading atom has turned back, or has come clear, with whatever it carries, by 2.5 Å more than the covalent radii's sum and at least 4 Å, or by 0.8 Å less once it's over the whole slab and pulled by under 0.2 eV/Å. One that does neither in 1.6 ps or 700 steps, or that nears the slab's next image, counts as not leaving. One that is clear counts as leaving if it has energy to spare. That is its kinetic energy along the normal, less the binding that remains and the numerical drift of the total energy, of which a hot molecule, or one with atoms that weren't kicked, is charged only its rise's share. The binding comes from the slab and the fragment calculated apart, each neutral and as it stands. Kicks are tried until one that takes it off and one that doesn't lie within 6%. That assumes that a stronger kick never does less, which can fail where the atom runs into others or can take them with it. Where that seemed likely, a weaker kick was tried too.", "limits": "This is one site and one direction, and counts only the first flight. What leaves is taken to be neutral, and the electrons stay in their lowest state that was found. Their total spin is free to change, which a real flight may be too quick for, and would then cost more. There are no vibrations, which would spread the threshold, and no spin–orbit coupling, which would lower it for a heavy open-shell atom. It isn't the ion energy at which sputtering begins, since an ion passes on only part of its energy, and that has to be turned outwards.", "check_against_measurements": "Three thresholds in r²SCAN were checked against electron-beam damage. A threshold's largest part is the energy to free an atom, which was checked by 24 elements' cohesive energies, without zero-point or spin–orbit terms. In r²SCAN those are a mean of 0.36 eV (6%) off, and the differences between elements 0.51 eV (25%), of which 94% have the right sign. The three thresholds meet the marks that were set beforehand, and those differences miss theirs, of 20%. Neither check has a surface of this sort, so it's unchecked.", "slab": "Ti₄₈N₃₆O₁₂, over 93 Å². The slab was cut from the bulk crystal, with 7 atomic layers, of which 4 are Ti. The lowest 3 are held at the bulk's places. A held layer of O covers its back. This slab's lowest state is magnetic in r²SCAN+rVV10, and more weakly so in RPBE, which wasn't checked against a measurement. Its lattice is r²SCAN+rVV10's, from our DFT code. Its free atoms were relaxed in r²SCAN in VASP, to a largest force of 0.01 eV/Å.", "threshold_in_r²SCAN": {"eV": 9.47, "between_eV": [9.376, 9.892], "found": "where the spare energy vanishes, by interpolation", "the_N_leaves_just_above_it_as": "N", "ratio_to_the_frozen_removal_energy": 1.09}, "doubts": ["Some of these results are doubtful; see the notes after them."], "the_kicked_atoms": {"about": "In r²SCAN, before the kick. Bonds are judged by distance, up to 1.25 times the covalent radii's sum, but none is counted between a compound's cations, and only one for an H on a non-metal. Bader's charges scatter by about 0.1 e between like atoms.", "kicked_mass_Da": 14.0, "depth_of_the_N_under_the_highest_atom_Å": 1.14, "bonds_to_the_rest_Å": {"N–Ti": [2.06, 2.07, 2.07, 2.11, 2.12, 2.12]}, "in_the_way": "Going straight, a kicked N would pass 1.72 Å from Ti 82. They're 2.06 Å apart at rest, and their covalent radii sum to 2.31. So it probably has to squeeze past, and the threshold may not be a measure of its bonds alone.", "Bader_charges_e": {"the_kicked_N": -1.87, "mean_of_the_atoms_that_hold_it": {"Ti": 1.38}}, "the_slab's_moment_μB": 9.55}, "frozen_removal_energy": {"about": "The energy to take the kicked atoms far away with every atom frozen, theirs and the slab's, as single points on the r²SCAN structure. The slab and the free atoms are each neutral, and each the lowest that a few starting spins led to. The other methods start from r²SCAN's electronic states, and only rVV10 has long-range dispersion. Nothing relaxes, so it's more than a desorption energy.", "eV": {"r²SCAN": 8.67, "r²SCAN+rVV10": 8.84, "PBEsol": 9.49, "RPBE": 8.11}, "the_methods": "agree that it costs energy", "spread_eV": 1.38, "spread_%_of_r²SCAN's": 16.0, "moments_in_r²SCAN_μB": {"free N": 3, "the slab that is left": 11.52}, "note": "The slab that is left has 9.2 μB in PBEsol and 10.1 μB in RPBE."}, "trials_in_r²SCAN": [{"kick_eV": 9.376, "outcome": "N comes clear, but would fall back", "after_fs": 121, "steps_calculated": 70, "highest_rise_Å": 5.13, "kinetic_energy_along_the_normal_eV": 0.03, "binding_that_remains_eV": 0.1, "spare_eV": -0.11, "drift_of_the_total_energy_%_of_the_kick": 0.3}, {"kick_eV": 9.892, "outcome": "N leaves", "after_fs": 86, "steps_calculated": 60, "highest_rise_Å": 5.31, "kinetic_energy_along_the_normal_eV": 0.61, "binding_that_remains_eV": 0.1, "spare_eV": 0.49, "drift_of_the_total_energy_%_of_the_kick": 0.2}, {"kick_eV": 12.44, "outcome": "N leaves", "after_fs": 56, "steps_calculated": 59, "highest_rise_Å": 5.28, "kinetic_energy_along_the_normal_eV": 3.41, "binding_that_remains_eV": 0.25, "spare_eV": 3.14, "drift_of_the_total_energy_%_of_the_kick": 0.2}], "the_slowest_flight_that_left": {"about": "In r²SCAN, after the kick of 9.892 eV. The rise, the kinetic energy and the pull are along the normal, for the centre of mass of the kicked atoms with any ligands that hung on them, less any that have broken away. Their moment is that within the PAW spheres, which hold only part of it.", "columns": ["fs", "rise_Å", "kinetic_energy_eV", "the_cell's_potential_energy_eV", "pull_back_eV_per_Å", "moment_μB"], "rows": [[4.73, 0.54, 8.45, 1.44, 4.34, 0.01], [10.02, 1.07, 6.82, 2.81, 0.43, 0.02], [14.6, 1.52, 7.51, 1.76, -2.4, 0.02], [19.8, 2.06, 7.87, 1.43, 1.65, 0.01], [24.27, 2.51, 6.38, 3.07, 4.61, 0.03], [30.63, 3.04, 3.85, 5.64, 4.08, 0.79], [38.97, 3.57, 2.24, 7.21, 2.26, 1.37], [47.83, 4.01, 1.44, 8.0, 1.38, 1.61], [61.23, 4.53, 0.92, 8.69, 0.69, 1.78], [77.44, 5.06, 0.66, 9.07, 0.31, 1.87]], "hardest_pull_eV_per_Å": 5.08, "at_a_rise_of_Å": 2.78, "as_N_comes_clear": {"angle_from_the_normal_deg": 4, "kinetic_energy_of_its_sideways_motion_eV": 0.0, "kinetic_energy_of_the_slab_eV": 0.26, "largest_move_of_an_atom_of_the_slab_Å": 0.27}}, "least_energy_of_a_particle_that_could_give_the_kick": {"about": "By the kinematics of one elastic head-on collision, from the r²SCAN threshold. They hold only for one direct hit from behind the atom, as by an electron that has crossed a thin foil, and aren't thresholds for a plasma's ions.", "an_ion_eV": {"He": 13.7, "Ne": 9.79, "Ar": 12.3, "Kr": 19.3, "Xe": 27.2}, "an_electron_keV": 57.2}, "tests_of_the_method": {"The frozen removal energy in r²SCAN on a shifted 3×3 mesh": {"eV": 8.69, "difference_eV": 0.01, "difference_%": 0.2}}, "structure": {"about": "In Å, with atoms counted from 0.", "cell": [[10.347, 0.0, 0.0], [-5.174, 8.961, 0.0], [0.0, 0.0, 22.2]], "symbols": ["Ti", "Ti", "Ti", "Ti", "Ti", "Ti", "Ti", "Ti", "Ti", "Ti", "Ti", "Ti", "N", "N", "N", "N", "N", "N", "N", "N", "N", "N", "N", "N", "Ti", "Ti", "Ti", "Ti", "Ti", "Ti", "Ti", "Ti", "Ti", "Ti", "Ti", "Ti", "N", "N", "N", "N", "N", "N", "N", "N", "N", "N", "N", "N", "Ti", "Ti", "Ti", "Ti", "Ti", "Ti", "Ti", "Ti", "Ti", "Ti", "Ti", "Ti", "N", "N", "N", "N", "N", "N", "N", "N", "N", "N", "N", "N", "Ti", "Ti", "Ti", "Ti", "Ti", "Ti", "Ti", "Ti", "Ti", "Ti", "Ti", "Ti", "O", "O", "O", "O", "O", "O", "O", "O", "O", "O", "O", "O"], "positions": [[-1.725, 2.987, 2.95], [-1.725, 5.974, 2.95], [-4.312, 7.468, 2.95], [0.862, 1.494, 2.95], [0.862, 4.481, 2.95], [3.449, 0.0, 2.95], [3.449, 2.987, 2.95], [3.449, 5.974, 2.95], [0.862, 7.468, 2.95], [6.036, 1.494, 2.95], [6.036, 4.481, 2.95], [8.623, 0.0, 2.95], [0.0, 2.987, 4.17], [0.0, 5.974, 4.17], [-2.587, 7.468, 4.17], [2.587, 1.494, 4.17], [2.587, 4.481, 4.17], [5.174, 0.0, 4.17], [5.174, 2.987, 4.17], [5.174, 5.974, 4.17], [2.587, 7.468, 4.17], [7.761, 1.494, 4.17], [-2.587, 4.481, 4.17], [0.0, 0.0, 4.17], [-0.862, 1.494, 5.389], [-0.862, 4.481, 5.389], [-3.449, 5.974, 5.389], [1.725, 0.0, 5.389], [1.725, 2.987, 5.389], [-0.862, 7.468, 5.389], [4.312, 1.494, 5.389], [4.312, 4.481, 5.389], [1.725, 5.974, 5.389], [6.898, 0.0, 5.389], [6.898, 2.987, 5.389], [4.312, 7.468, 5.389], [0.863, 1.494, 6.641], [0.863, 4.481, 6.641], [-1.724, 5.975, 6.641], [3.45, 0.001, 6.641], [3.45, 2.988, 6.641], [0.863, 7.469, 6.641], [6.037, 1.494, 6.641], [6.037, 4.482, 6.641], [3.45, 5.975, 6.641], [8.623, 0.001, 6.641], [-1.724, 2.988, 6.641], [-4.311, 7.468, 6.641], [5.172, 8.958, 7.885], [-0.002, 2.984, 7.885], [7.759, 4.477, 7.885], [-2.589, 7.464, 7.885], [2.585, 1.49, 7.885], [-0.002, 5.971, 7.885], [-0.002, 8.958, 7.885], [5.172, 2.984, 7.885], [2.585, 4.477, 7.885], [2.585, 7.464, 7.885], [7.758, 1.49, 7.885], [5.172, 5.971, 7.885], [1.725, 0.002, 9.11], [1.726, 2.988, 9.11], [-0.861, 4.482, 9.109], [-0.861, 7.469, 9.109], [4.312, 1.495, 9.109], [1.726, 5.975, 9.11], [6.899, 0.002, 9.11], [6.899, 2.989, 9.11], [4.312, 4.482, 9.11], [4.313, 7.469, 9.109], [-0.861, 1.495, 9.109], [-3.448, 5.976, 9.11], [-4.307, 7.476, 10.249], [0.866, 1.501, 10.249], [-1.719, 2.995, 10.249], [-1.72, 5.982, 10.249], [3.454, 0.007, 10.249], [0.867, 4.488, 10.249], [0.867, 7.476, 10.249], [6.04, 1.502, 10.249], [3.455, 2.995, 10.249], [3.454, 5.982, 10.249], [8.628, 0.008, 10.249], [6.04, 4.488, 10.249], [6.898, 2.987, 2.0], [6.898, 0.0, 2.0], [4.312, 7.468, 2.0], [4.312, 4.481, 2.0], [4.312, 1.494, 2.0], [1.725, 5.974, 2.0], [1.725, 2.987, 2.0], [1.725, 0.0, 2.0], [-0.862, 7.468, 2.0], [-0.862, 4.481, 2.0], [-0.862, 1.494, 2.0], [-3.449, 5.974, 2.0]], "held_atoms": [0, 1, 2, 3, 4, 5, 6, 7, 8, 9, 10, 11, 12, 13, 14, 15, 16, 17, 18, 19, 20, 21, 22, 23, 24, 25, 26, 27, 28, 29, 30, 31, 32, 33, 34, 35, 84, 85, 86, 87, 88, 89, 90, 91, 92, 93, 94, 95], "kicked_atoms": [70], "direction_of_the_kick": [0, 0, 1], "moves_of_over_0.2_Å_by_the_end_of_the_trial_at_9.892_eV": {"N 70": [0.06, 0.12, 5.31], "Ti 73": [0.04, -0.02, 0.26], "Ti 74": [-0.04, 0.02, 0.26], "Ti 82": [-0.03, -0.05, 0.25]}}, "notes_on_the_results": {"doubts": ["r²SCAN gives this metal's slab magnetic moments, which the real one probably lacks."]}, "run_times": ["r²SCAN relaxation in VASP (96 atoms): 2,813 s on 32 vCPUs (Intel Xeon).", "single point in VASP (r²SCAN), 7 runs (95 to 96 atoms): 1,427 to 9,961 s each on 32 vCPUs (AMD EPYC, Intel Xeon).", "single points of a free atom or molecule in VASP, in several spin states (r²SCAN) (1 atoms): 18 s on 16 vCPUs (AMD EPYC).", "a leg of a r²SCAN trajectory in VASP, 16 runs (96 atoms): 2,830 to 8,610 s each on 32 vCPUs (AMD EPYC, Intel Xeon).", "single points in VASP (r²SCAN, r²SCAN+rVV10, PBEsol, RPBE), 2 runs (95 to 96 atoms): 2,464 to 2,825 s each on 32 vCPUs (AMD EPYC, Intel Xeon).", "single points of a free atom or molecule in VASP, in several spin states (r²SCAN, r²SCAN+rVV10, PBEsol, RPBE) (1 atoms): 28 s on 16 vCPUs (AMD EPYC).", "r²SCAN single point in VASP, with Bader's charges by critic2 (96 atoms): 1,610 s on 32 vCPUs (AMD EPYC)."]}